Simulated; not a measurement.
{"formula": "ScIr3Si7", "space_group": "R-3c", "property": "Seebeck coefficient against doping and temperature", "of": {"carriers": "electrons"}, "method": {"name": "Boltzmann equation at a constant relaxation time, on r²SCAN's bands with spin–orbit coupling", "program": "The DFT code and BoltzTraP2 26.3.1", "known_error": "In our tests on six undoped semimetals at 300 K, it had the wrong sign in four, and missed the measured coefficients by 9 to 177 μV/K. In later tests with the DFT code on ScAs and WSi₂, whose bands overlap by over 1 eV, it had the right signs, and missed their small coefficients by up to 7 μV/K. Our only test on a doped crystal whose bands overlap by over 0.1 eV in r²SCAN was Cu₃SbSe₄, which is really a semiconductor, and there it missed measured coefficients by up to 340 μV/K."}, "notes": ["BoltzTraP2 interpolated the bands from 377 k-points that symmetry leaves distinct, and misses further points near the edges by about 3 meV.", "Each mass is that of one parabolic band with as many electrons and the same conductivity or Seebeck coefficient. Those are of the electrons alone, and count the undoped crystal's own among them.", "The values without an axis are for grains of all orientations side by side.", "While one sign of carrier conducts, the coefficient depends on how the relaxation time changes with energy, and not on its length. The second set of values has scattering in proportion to the density of states, which in doped crystals missed measurements by more, nearly always falling short, and sometimes had the wrong sign. Among undoped semimetals it had the measured sign in CoSi, NbP, NbAs, TaAs and ScAs, but on r²SCAN's bands not in Fe₂VAl.", "Doping only moves the Fermi level in the static crystal's bands, which is crude at 10²¹ per cm³. Phonon drag and polarons are left out, and whether the crystal can be so doped or so heated isn't calculated."], "caution": "Some of these results are doubtful; see the notes after them.", "structure": {"cell": {"a": 7.522, "c": 19.907}, "sites": [["Sc", "6b", 0, 0, 0], ["Ir", "18e", 0.3238, 0, 0.25], ["Si", "6a", 0, 0, 0.25], ["Si", "36f", 0.0119, 0.2011, 0.1376]], "relaxed_in": "r²SCAN", "starting_structure": "a measured one from the Crystallography Open Database"}, "values": {"net_doping_per_cm3": [1e+18, 1e+19, 1e+20, 1e+21], "seebeck_coefficient_microvolt_per_K": {"300 K": [-41, -43, -52, -38], "600 K": [-41, -43, -62, -63], "900 K": [-19, -21, -40, -76]}, "seebeck_coefficient_with_scattering_by_density_of_states_microvolt_per_K": {"300 K": [38, 36, 20, 18], "600 K": [49, 49, 49, 36], "900 K": [54, 54, 57, 60]}, "seebeck_coefficient_by_axis_microvolt_per_K": {"a": {"300 K": [-51, -53, -60, -40], "600 K": [-51, -54, -73, -63], "900 K": [-25, -27, -46, -74]}, "c": {"300 K": [-16, -18, -28, -27], "600 K": [-12, -14, -30, -61], "900 K": [-3, -4, -20, -85]}}, "conductivity_over_relaxation_time_1e18_per_ohm_m_s": {"300 K": [12, 12, 14, 36], "600 K": [13, 14, 15, 32], "900 K": [16, 16, 17, 28]}, "conductivity_over_relaxation_time_by_axis_1e18_per_ohm_m_s": {"a": {"300 K": [12, 13, 16, 44], "600 K": [15, 15, 17, 38], "900 K": [18, 18, 19, 33]}, "c": {"300 K": [9.7, 9.8, 11, 20], "600 K": [11, 11, 12, 19], "900 K": [13, 13, 13, 19]}}, "undoped_seebeck_coefficient_microvolt_per_K": {"300 K": -41, "600 K": -40, "900 K": -19}, "undoped_seebeck_coefficient_with_scattering_by_density_of_states_microvolt_per_K": {"300 K": 38, "600 K": 49, "900 K": 54}, "undoped_seebeck_coefficient_by_axis_microvolt_per_K": {"a": {"300 K": -51, "600 K": -51, "900 K": -24}, "c": {"300 K": -16, "600 K": -12, "900 K": -3}}, "undoped_conductivity_over_relaxation_time_1e18_per_ohm_m_s": {"300 K": 12, "600 K": 13, "900 K": 16}, "undoped_conductivity_over_relaxation_time_by_axis_1e18_per_ohm_m_s": {"a": {"300 K": 12, "600 K": 15, "900 K": 18}, "c": {"300 K": 9.7, "600 K": 11, "900 K": 13}}, "undoped_carriers_of_each_sign_per_cm3": {"300 K": 8.8e+19, "600 K": 1.2e+20, "900 K": 1.9e+20}, "fermi_level_above_the_conduction_band_bottom_eV": {"300 K": [0.05, 0.05, 0.08, 0.22], "600 K": [0.02, 0.02, 0.05, 0.2], "900 K": [-0.01, -0.01, 0.01, 0.16]}, "conductivity_mass_in_electron_masses": {"300 K": [0.51, 0.51, 0.54, 0.82], "600 K": [0.64, 0.65, 0.67, 0.98], "900 K": [0.89, 0.89, 0.91, 1.2]}, "seebeck_mass_in_electron_masses": {"300 K": [1.2, 1.2, 1.2, 1.5], "600 K": [1.3, 1.3, 1.3, 1.4], "900 K": [1.4, 1.4, 1.4, 1.4]}, "highest_power_factor_over_relaxation_time_1e10_W_per_m_K2_s": {"300 K": 6.0, "600 K": 14, "900 K": 16}, "doping_at_that_power_factor_per_cm3": {"300 K": 6e+20, "600 K": 7e+20, "900 K": 1e+21}, "seebeck_coefficient_at_that_power_factor_microvolt_per_K": {"300 K": -47, "600 K": -72, "900 K": -76}, "overlap_of_these_bands_eV": 0.32}, "ground_state": {"method": "r²SCAN", "program": "dft", "energy_above_hull_meV_per_atom": 0, "magnetic_order": "none"}, "notes_on_the_results": {"notes": ["The undoped crystal's own electrons and holes change the coefficient by 10 μV/K or more up to 10²⁰ per cm³ at 300 K, up to 10²¹ at 600 K and up to 10²¹ at 900 K, and the second set's often at heavier doping and lower temperature too. Those values hang on the overlap, and on giving electrons and holes the same relaxation time. HSE06 gives these bands no gap.", "The bands have an overlap of 0.32 eV, against an overlap of 0.31 eV without spin–orbit coupling. A narrow gap or an overlap can change much with the method, and these results with it.", "Within 0.3 eV of their bottom, the conduction bands have minima at the zone-boundary point k = (0, 0.5, 1) (3 valleys). Here k is in the reciprocal axes of the conventional cell. Valleys with a barrier of under 15 meV between them count as one.", "If the real crystal has a gap, even HSE06 may leave it too narrow or closed, since the structure was relaxed without one, which can move the bonds that set it.", "The undoped values hang on the overlap, and the coefficient above all on the assumption that electrons and holes have the same relaxation time. At 300, 600 and 900 K the two sets disagree even in its sign, so the bands alone don't settle it.", "The highest power factor is sought among the dopings of 10¹⁷ to 10²¹ per cm³ that give the coefficient the carriers' own sign, and leave the Fermi level within 0.5 eV of the overlap. At 900 K it is still rising at one of those limits. At 300, 600 and 900 K its coefficient is under 100 μV/K in size, so the carriers' own conduction of heat would leave a poor thermoelectric."]}, "run_times": {"this_property": ["r²SCAN+SOC single point with band energies, 5 runs (22 atoms, 196 k-points): from 24 s (bands at 3 k-points) to 1.9 min (bands at 129 k-points) on 16 vCPUs (AMD EPYC), summing to 6.5 min.", "BoltzTraP2, band interpolation and Boltzmann transport (22 atoms, 13 bands, 377 irreducible k-points): 11 s on 4 vCPUs (AMD EPYC).", "BoltzTraP2, band interpolation and search for valleys (22 atoms, 13 bands, 377 irreducible k-points): 8 s on 4 vCPUs (AMD EPYC).", "Together these used 1.8 vCPU-hours."]}}